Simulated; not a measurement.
{"formula": "Mn2NbV3O12", "space_group": "P1", "property": "band gap", "method": {"name": "HSE06, without phonons or spin–orbit coupling", "program": "dft", "known_error": "In our tests on 44 magnetic insulators of 3d metals, HSE06 missed the measured gap, mostly an edge of absorption, by 0.7 eV on average, and was usually too wide."}, "notes": ["The remaining notes are on the crystal's structure and ground state.", "r²SCAN+U can choose the wrong magnetic order, or give one to a crystal that really has none."], "caution": "The crystal's structure or ground state is in some doubt; see the notes after the results.", "structure": {"cell": {"a": 5.062, "b": 6.753, "c": 7.149, "alpha": 89.98, "beta": 110.82, "gamma": 111.92}, "sites": [["Mn", "1a", 0, 0, 0], ["Mn", "1a", 0.478, 0.9922, 0.494], ["Nb", "1a", 0.3577, 0.635, 0.0869], ["V", "1a", 0.1154, 0.3422, 0.4047], ["V", "1a", 0.6213, 0.3487, 0.8993], ["V", "1a", 0.8451, 0.6408, 0.5909], ["O", "1a", -0.0044, 0.5501, 0.8338], ["O", "1a", 0.1145, 0.1073, 0.3291], ["O", "1a", 0.1399, 0.7048, 0.5139], ["O", "1a", 0.3275, 0.2916, 0.9815], ["O", "1a", 0.3639, 0.8916, 0.1728], ["O", "1a", 0.4509, 0.4243, 0.65], ["O", "1a", 0.5106, 0.5519, 0.3519], ["O", "1a", 0.6108, 0.1113, 0.8222], ["O", "1a", 0.679, 0.7061, 0.0052], ["O", "1a", 0.821, 0.2776, 0.48], ["O", "1a", 0.8487, 0.8762, 0.6673], ["O", "1a", 0.9578, 0.4183, 0.1484]], "relaxed_in": "r²SCAN+U (U = 1.7 eV on Mn and 1 eV on V)", "starting_structure": "a calculated one from the Open Quantum Materials Database"}, "values": {"band_gap_eV": 2.44, "gap_type": null, "least_direct_gap_eV": null, "sizes_of_the_largest_moments_within_atomic_spheres_μB": {"Mn": 4.16, "V": 0.12}}, "ground_state": {"method": "r²SCAN+U", "program": "dft", "energy_above_hull_meV_per_atom": 18, "band_gap_eV": 1.5, "magnetic_order": "antiferromagnetic", "kind_of_order_is_decided_in_this_method": false}, "notes_on_the_results": {"notes": ["Whether the gap is direct is left open, since the calculated cell, of 36 atoms, is nearly 4 copies of a smaller one, whose bands it folds together.", "The remaining notes are on the crystal's structure and ground state.", "The magnetic order is undecided, since the lowest states are too close to rank with confidence.", "The gap depends on the order: in r²SCAN+U and on the same k-points, another state, with a net moment of 10.0 μB per formula unit, has a gap that is 0.27 eV narrower."]}, "run_times": {"this_property": ["HSE06 single point with band energies (36 atoms, 24 k-points, bands at 10 k-points, spin-polarised): 8.7 min on 16 vCPUs (AMD EPYC)."]}}